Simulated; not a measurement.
{"formula": "Sr2IrN2", "space_group": "I4/mmm", "property": "surface energy and work function", "of": {"face": "(1 0 1)", "termination": "Sr, with N at 0.77 Å beneath it as cut"}, "method": {"name": "r²SCAN on a slab", "program": "dft", "known_error": "In our r²SCAN tests on four faces of Fe and Ni, work functions were 0.25 to 1.0 eV too low, and Fe's mean surface energy matched measurement; other magnets' are untested."}, "notes": ["Those differ slightly, which adds to the error of any difference between the runs, and can by itself fail a check.", "The slab was started in the crystal's magnetic order, and no other was tried at the face.", "The surface stress is rough: in our test on one face of a metal, it went from 0.8 to 1.9 N/m with the mesh and the thickness.", "The cut breaks 15.6 Sr–N (2.76 Å) bonds per nm², for the two new faces together.", "The slab is bare and stoichiometric. A learned potential (PET-OMat) chose its cut and starting positions, from which r²SCAN relaxed it. A reconstruction may have been missed, and no other thickness was tried.", "The values leave out spin–orbit coupling."], "caution": "Some of these results are doubtful; see the notes after them.", "structure": {"cell": {"a": 3.904, "c": 12.531}, "sites": [["Sr", "4e", 0, 0, 0.3556], ["Ir", "2a", 0, 0, 0], ["N", "4e", 0, 0, 0.1474]], "relaxed_in": "r²SCAN", "starting_structure": "a calculated one, made by putting other elements into a structure from the Materials Project or the Crystallography Open Database and relaxing it with the learned potential PET-OMat", "slab": {"atoms": 30, "thickness_A": 11.2, "surface_cell": {"a": 3.9, "b": 13.12, "gamma": 90.0}}}, "values": {"surface_energy_J_per_m2": 1.04, "work_function_eV": 1.86, "tensile_surface_stress_averaged_over_directions_N_per_m": 0.4, "outer_atoms_move_out_from_slab_middle_A": {"Sr": -0.21}}, "ground_state": {"method": "r²SCAN", "program": "dft", "energy_above_hull_meV_per_atom": 0, "magnetic_order": "antiferromagnetic"}, "notes_on_the_results": {"notes": ["The final run, on a finer mesh than the relaxation's, leaves forces of up to 0.13 eV/Å, so the moves are rough.", "The remaining notes are on the crystal's structure and ground state.", "DFT often gives a metal weak moments that the real one lacks, so this one's may not be real."]}, "run_times": {"this_property": ["The learned potential PET-OMat, first guess at the structure, which DFT may not use (10 atoms): 7 s on 4 vCPUs (Intel Xeon).", "The learned potential PET-OMat, screening and relaxations of candidate slabs, 3 runs (at most 96 atoms): from 24 s (1 face) to 2.9 min (13 faces) on 16 vCPUs (AMD EPYC), summing to 4.5 min.", "r²SCAN relaxation in a fixed cell, 2 runs (spin-polarised, cell with vacuum): 15 s (10 atoms, 100 k-points, 5 steps) and 56 s (40 atoms, 21 k-points, 6 steps) on 16 vCPUs (AMD EPYC).", "r²SCAN single point, 2 runs (spin-polarised): 37 s (10 atoms, 1,200 k-points) and 50 s (40 atoms, 50 k-points, cell with vacuum) on 16 vCPUs (AMD EPYC).", "r²SCAN single point (10 atoms, 196 k-points, spin-polarised, cell with vacuum): 39 s on 4 vCPUs (Intel Xeon 6975P-C).", "r²SCAN single point (10 atoms, 1,176 k-points, spin-polarised): 3 s on one H100 GPU.", "r²SCAN relaxation in a fixed cell (30 atoms, 30 k-points, spin-polarised, cell with vacuum, 5 steps): 2.2 min on 16 vCPUs (Intel Xeon).", "r²SCAN single point (30 atoms, 70 k-points, spin-polarised, cell with vacuum): 7.8 min on 16 vCPUs (AMD EPYC).", "r²SCAN single point (10 atoms, 1,260 k-points, spin-polarised): 29 s on 16 vCPUs (AMD EPYC).", "Together these used 4.8 vCPU-hours and 3 s of an H100.", "These runs were for 3 cuts of its faces together."]}}